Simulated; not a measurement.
{"formula": "Sr2ZnSi2O7", "space_group": "P-42_1m", "property": "point defect", "of": {"defect": "F on O's site", "site": ["O", "4e", 0.3603, 0.8603, 0.7432]}, "method": {"name": "HSE06 supercell at one k-point, with the atoms held where r²SCAN left them after a search in PBEsol, and corrected for its size", "program": "VASP 6.6.1, with our DFT code for the band gap and the permittivities, and pydefect 0.10.1 for the correction"}, "notes": ["Charges from +1 to −1 were calculated, in a supercell of 48 atoms whose images lie 9.5 Å apart. There, at one mean-value k-point, away from Γ, VASP relaxed twelve defect structures with PBEsol, and then, with r²SCAN, the best at each charge that the defect held. A relaxation stops, often at its first step in the second functional, once it is predicted to gain under 4 meV more in the first or 8 meV in the second, and that gain is counted. One that runs out of steps may have up to 50 meV left. The size correction (after Kumagai and Oba) uses a static permittivity of 6.9 to 8.8 by axis. Of three sites it is on the one that is lowest at a charge of +1, by 0.21 and 1.38 eV in PBEsol. Its other charges were started only there, and on another site its levels may differ.", "Only the nearest neighbours are listed, so longer bonds may be left out.", "The remaining notes are on the crystal's structure and ground state.", "The gap in r²SCAN is typically 20 to 30% too narrow, by our tests."], "caution": "Some of these results are doubtful; see the notes after them.", "values": {"host_band_gap_eV": 5.81, "stable_charges": [1, -1], "transition_levels": [{"charges": "+1/-1", "above_valence_band_eV": 4.99, "below_conduction_band_eV": 0.82}]}, "structure": {"cell": {"a": 8.002, "c": 5.169}, "sites": [["Sr", "4e", 0.1655, 0.6655, 0.4931], ["Zn", "2a", 0, 0, 0], ["Si", "4e", 0.3613, 0.8613, 0.0529], ["O", "2c", 0, 0.5, 0.8393], ["O", "4e", 0.3603, 0.8603, 0.7432], ["O", "8f", 0.0799, 0.1903, 0.8012]], "relaxed_in": "r²SCAN", "starting_structure": "a calculated one from the Materials Project"}, "ground_state": {"method": "r²SCAN", "program": "our DFT code", "energy_above_hull_meV_per_atom": 0, "magnetic_order": "none"}, "notes_on_the_results": {"notes": ["VASP then ran HSE06 on three of the defect's structures and on the perfect cell, with the atoms held. Those are the states that were stable in r²SCAN or might become so, and the hybrid hasn't tested any other charge. The valence-band top is the perfect cell's highest level, moved by r²SCAN's step from its k-point to the true top, and the gap of 5.8 eV is HSE06's by our DFT code.", "As the Fermi level rises through the gap, the defect's charge goes from +1 to −1. (+1/−1) lies 4.99 eV above the valence-band top and 0.82 eV below the conduction-band bottom. It takes more than one electron at once (negative U), and there the charge 0 lies 0.53 eV higher.", "Counting from the valence-band top, the study from r²SCAN's energies, in the same gap, has (+1/−1) at 4.89 eV.", "At a charge of +1, it has 1 Si at 1.65 Å, where O had 1 Si at 1.60 Å. At a charge of −1, it has 3 Sr at 2.35 to 2.50 Å, 4 O at 2.60 to 2.82 Å and 2 Si at 2.63 to 2.83 Å, where O had 1 Si at 1.60 Å and 1 Sr at 2.56 Å, and lies 0.9 Å off the site.", "HSE06 often makes so wide a gap too narrow, by a few tenths of an eV or, in the widest, by over 2 eV, so levels may lie further from one edge or both than is given, and one just inside the true gap may be missed."], "on_the_method": {"known_error": "Twenty donors' levels were 0.13 eV from measured ones on average, but the eight deeper than 0.1 eV were 0.3 off and the worst 1.2."}}, "run_times": {"this_property": ["Our DFT code, r²SCAN single point (24 atoms, 24 k-points): 7 s on 4 vCPUs (AMD EPYC 9R45).", "Our DFT code, HSE06 single point (24 atoms, 16 k-points): 37 s on 16 vCPUs (Intel Xeon).", "Our DFT code, r²SCAN single point with band energies (24 atoms, 54 k-points, bands at 4 k-points): 20 s on 4 vCPUs (Intel Xeon).", "Our DFT code, r²SCAN DFPT Γ-point phonons, permittivity and Born charges with their ground state (24 atoms, 24 k-points, further k-points of its own for the field's response): 2.5 min on 4 vCPUs (Intel Xeon 6975P-C).", "pydefect, finite-size charge corrections, 13 runs: 2 to 3 s each on 4 vCPUs (AMD EPYC), summing to 31 s.", "Its runs, timed or not, include those on the perfect crystal, and the semilocal search for the defect's structures."]}}